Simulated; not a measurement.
{"formula": "MoO(P2O7)", "space_group": "P2_1/c", "property": "effective masses", "method": {"name": "r²SCAN without spin–orbit coupling or phonons, as the bare bands' conductivity masses, averaged over each edge's carriers at 300 K", "program": "The DFT code and BoltzTraP2 26.3.1"}, "notes": ["A carrier's mass is the harmonic mean over directions.", "The distance to the next band is the least at one k-point, among the states within 0.1 eV of the edge.", "Values are capped at 50 mₑ. A heavier mass is only rough, and the interpolation's noise can make it far too light.", "The remaining notes are on the crystal's structure and ground state.", "The gap in r²SCAN is typically 20 to 30% too narrow, by our tests."], "caution": "Some of these results are doubtful; see the notes after them.", "values": {"electron_mass_mₑ": 4.7, "electron_masses_by_direction_mₑ": {"along a": 1.6, "along b": "over 50", "normal to the ab plane": "over 50"}, "electron_density_of_states_mass_mₑ": 12, "effective_density_of_conduction_states_at_300_K_per_cm3": 1e+21, "conduction_bottom_at": "Γ", "distance_to_the_next_conduction_band_eV": 0.0, "hole_mass_mₑ": 13, "hole_masses_by_direction_mₑ": {"along a": 4.8, "along b": "over 50", "normal to the ab plane": "over 50"}, "hole_density_of_states_mass_mₑ": 13, "effective_density_of_valence_states_at_300_K_per_cm3": 1.1e+21, "valence_top_at": "Γ", "distance_to_the_next_valence_band_eV": 0.0}, "structure": {"cell": {"a": 4.84, "b": 12.853, "c": 10.963, "beta": 110.41}, "sites": [["Mo", "4e", 0.0961, 0.0639, 0.2827], ["P", "4e", 0.3187, 0.0945, 0.6173], ["P", "4e", 0.3879, 0.7401, 0.2046], ["O", "4e", 0.1071, 0.0458, 0.1355], ["O", "4e", 0.1068, 0.0968, 0.4811], ["O", "4e", 0.1968, 0.0394, 0.7135], ["O", "4e", 0.1998, 0.6691, 0.2625], ["O", "4e", 0.2245, 0.682, 0.6111], ["O", "4e", 0.4157, 0.1638, 0.3392], ["O", "4e", 0.3782, 0.2112, 0.6642], ["O", "4e", 0.3843, 0.5454, 0.87]], "relaxed_in": "r²SCAN", "starting_structure": "a calculated one from the Materials Project"}, "ground_state": {"method": "r²SCAN", "program": "dft", "energy_above_hull_meV_per_atom": 23, "magnetic_order": "none"}, "notes_on_the_results": {"notes": ["Electrons, whose edge lies at Γ: 1.60 mₑ along a, 91 along b and 440 normal to the ab plane, with a harmonic mean of 4.71. Their density-of-states mass, with all bands and valleys, is 12.0 mₑ. At the edge's own wavevector, the next band lies 0.01 eV higher. Among the states within 0.1 eV of the edge, that vertical distance falls to zero.", "Holes, whose edge lies at Γ: 4.81 mₑ along a, 87 along b and 200 normal to the ab plane, with a harmonic mean of 13.4. Their density-of-states mass, with all bands and valleys, is 12.8 mₑ. At the edge's own wavevector, the next band lies 0.03 eV lower. Among the states within 0.1 eV of the edge, that vertical distance falls to zero.", "The remaining notes are on the crystal's structure and ground state.", "The crystal lies 23 meV per atom above another structure of this formula, one from the Materials Project in space group P2_12_12."], "on_the_method": {"known_error": "We have no test on bands as narrow as its electrons' and holes', whose masses depend strongly on the functional, and whose real carriers often hop as small polarons."}}, "run_times": {"this_property": ["r²SCAN single point with band energies, 6 runs (44 atoms, 20 k-points): from 5 s (bands at 1 k-point) to 2.4 min (bands at 320 k-points) on 16 vCPUs, summing to 4.6 min.", "BoltzTraP2, band interpolation and Boltzmann transport (44 atoms, 12 bands, 342 irreducible k-points): 3 s on 4 vCPUs (AMD EPYC).", "Together these used 74 vCPU-minutes."]}}